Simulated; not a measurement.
{"formula": "TiV2Rh9", "space_group": "P4/mmm", "property": "optical response and colour of a metal", "method": {"name": "r²SCAN", "program": "dft", "known_error": "In our tests on 21 metals, its reflectance near 633 nm missed the measured one by 4 percentage points in the median, but by 19 to 28 in copper, TiN and AuAl₂, and in an earlier test by 38 in VN."}, "notes": ["The spectrum is that of independent particles, without local fields or spin–orbit coupling. The free electrons' damping isn't calculated, but taken as 0.1 eV. The transitions between bands are smeared by 0.1 eV, and their lifetimes, which would smooth peaks and dips, are left out.", "A reflectance is a flat surface's at normal incidence, and the colour is that of its mirror reflection in daylight. They and ε are means over polarisations. The film is free-standing and has that mean ε, and the sunlight is AM1.5G. The sphere is far smaller than the wavelength, and a value for a range is a mean over photon energy.", "The lowest plasmon is taken as the first energy at which ε₁ rises through zero with an ε₂ under 2, or under 5 if that zero is sharp. The strongest peak of energy loss can lie far higher. Over 8 eV ε₁ often grazes zero, so the plasmon can be many eV wide, and another zero could have counted. Its energy hasn't been tested against measurement."], "values": {"unscreened_plasma_energy_of_free_electrons_eV": 5.46, "least_unscreened_plasma_energy_over_polarisations_eV": 5.21, "polarisation_of_plasmon_and_onset": "none, as they are those of the mean ε", "lowest_plasmon_eV": 9.48, "interband_onset_eV": null, "reflectance_percent": {"450 nm": 75, "550 nm": 76, "633 nm": 71, "650 nm": 70}, "permittivity_at_633_nm": {"ε1": -2.8, "ε2": 65}, "interband_ε2": {"0.5 eV": 39, "0.75 eV": 52, "1 eV": 69, "1.25 eV": 67, "1.5 eV": 69, "2 eV": 65, "3 eV": 23, "5 eV": 6.1}, "plasmonic_quality_−ε1/ε2_at_633_nm": 0.04, "colour_CIELAB": {"L*": 89, "a*": -2, "b*": 0, "C*": 2}, "sunlight_absorbed_by_an_opaque_piece_percent": 29, "daylight_through_a_10_nm_film_percent": 5, "width_of_hyperbolic_range_eV": 0.0, "absorption_of_a_small_sphere_in_water_um2_per_um3": {"400 to 700 nm": 5.8, "700 to 1350 nm": 2.1}, "mean_interband_ε2_from_800_to_2500_nm": 61}, "structure": {"cell": {"a": 3.788, "c": 11.376}, "sites": [["Ti", "1a", 0, 0, 0], ["V", "2g", 0, 0, 0.3323], ["Rh", "1c", 0.5, 0.5, 0], ["Rh", "2e", 0, 0.5, 0.5], ["Rh", "2h", 0.5, 0.5, 0.3353], ["Rh", "4i", 0, 0.5, 0.1718]], "relaxed_in": "r²SCAN", "starting_structure": "a calculated one from the Alexandria database"}, "ground_state": {"method": "r²SCAN", "program": "dft", "energy_above_hull_meV_per_atom": 0, "magnetic_order": "none"}, "notes_on_the_results": {"notes": ["The free electrons' plasma energy is 5.46 eV (5.6 across c and 5.2 along c). The mean ε₁ first rises through zero at 0.64 eV, but with an ε₂ of 53 that is too damped to count as a plasmon. The lowest zero that is sharp, or has little loss, is the plasmon at 9.48 eV.", "Up to 8 eV, the mean ε₂ of the transitions between bands has a local peak of 71 at 1.4 eV. It is already over 1 at 0.3 eV, the lowest energy that is looked at, so no onset is given. A clear window, in which it stays under 1 just above the plasmon, is looked for only where the plasmon lies under 5 eV.", "The absorption of a small sphere of it in water has no strong, clear peak between 0.5 and 5 eV, but rises to 58 μm² per μm³ by 5 eV. The sphere's plasmon needs ε₁ near −3.5 and a small ε₂.", "From 1.58 eV to 1.66 eV, ε₁ is negative for one polarisation and positive for another. But to count as hyperbolic it has to be larger in size than ε₂ in both, and no such range is 0.05 eV wide. Within that stretch it comes nearest at 1.60 eV, where ε is −0.37 + 64i across c and 2.8 + 61i along c."]}, "run_times": {"this_property": ["r²SCAN single point with independent-particle optics (12 atoms, 384 k-points, 192-point k-mesh for the optics, 210 bands, k·p interpolation between the k-points): 2.5 min on 4 vCPUs (AMD EPYC)."]}}